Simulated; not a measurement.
{"material": "amorphous Si₅₈Ge₃₀Zr₁₂ oxide", "nominal_atomic_percent": {"Ge": 10.0, "O": 66.67, "Si": 19.33, "Zr": 4.0}, "how_its_cells_were_made": "The learned potential PET-MAD-S 1.6 cooled 6 melts of about 100 atoms (starting temperature 3900 to 4300 K) at 86 to 94 K/ps, with its pressure corrected to DFT's, to 45% of their starting temperature, and then to 300 K in a few ps. VASP, in r²SCAN+rVV10 without spin, then relaxed each glass's atoms and volume at 0 K. Springs kept the hot anions from pairing. So fast a quench leaves more disorder than a real glass has, and the composition may really crystallise or unmix.", "cell": "Number 5 of 6. One cell's values scatter about the glass's.", "atoms_in_the_cell": {"Ge": 10, "O": 66, "Si": 19, "Zr": 4}, "structure": {"method": "A learned potential's quench, last relaxed in r²SCAN+rVV10 by our DFT code.", "cubic_cell_side_angstrom": 11.234, "positions_angstrom": {"Ge": [[7.66, 9.42, 9.71], [9.48, 10.02, 0.94], [11.14, 1.56, 0.05], [2.82, 6.29, 8.41], [4.26, 0.26, 4.37], [8.15, 0.12, 3.69], [6.31, 1.63, 6.78], [0.73, 9.06, 5.06], [4.74, 4.42, 10.17], [5.99, 2.18, 2.9]], "O": [[10.49, 4.25, 8.18], [5.07, 1.13, 5.66], [6.39, 2.95, 1.4], [4.37, 6.71, 1.23], [11.11, 9.4, 7.66], [5.79, 1.21, 8.38], [8.52, 4.45, 0.84], [8.77, 6.11, 8.86], [10.46, 8.19, 5.12], [0.56, 2.13, 4.09], [11.0, 5.15, 1.39], [9.37, 3.02, 5.61], [10.5, 1.19, 7.12], [10.97, 1.87, 9.57], [10.98, 6.77, 7.58], [5.23, 3.41, 3.85], [6.3, 10.42, 10.05], [8.81, 10.37, 8.85], [1.35, 8.71, 3.48], [1.68, 1.57, 0.37], [6.51, 5.57, 2.14], [3.87, 3.32, 11.2], [6.57, 5.86, 7.41], [1.67, 2.7, 6.33], [9.53, 0.4, 4.73], [2.4, 2.42, 9.19], [4.81, 4.16, 8.48], [10.72, 9.01, 1.61], [6.99, 8.02, 8.92], [0.86, 10.79, 5.28], [1.82, 6.59, 0.5], [5.06, 0.69, 2.84], [8.45, 8.99, 11.23], [0.5, 11.14, 2.74], [5.92, 8.29, 5.7], [1.37, 4.07, 10.91], [9.48, 4.06, 3.23], [10.31, 11.22, 11.14], [2.06, 9.79, 1.21], [8.45, 7.67, 6.78], [7.89, 0.97, 6.56], [6.6, 3.34, 6.74], [2.71, 0.95, 3.99], [11.04, 6.02, 10.13], [4.01, 6.99, 7.41], [8.56, 10.94, 2.06], [10.32, 2.56, 1.2], [6.25, 4.85, 10.84], [6.96, 10.18, 4.22], [3.56, 8.45, 10.64], [3.88, 9.9, 4.9], [3.7, 5.95, 10.06], [7.47, 1.73, 3.69], [4.57, 10.09, 8.01], [1.8, 7.71, 8.82], [2.68, 3.95, 4.21], [9.24, 5.71, 5.27], [1.16, 10.63, 9.53], [1.73, 8.27, 6.31], [4.38, 5.89, 3.7], [8.1, 7.79, 4.2], [4.05, 0.33, 10.18], [1.91, 4.91, 8.09], [4.52, 4.72, 6.0], [5.81, 8.01, 3.04], [0.25, 4.51, 4.95]], "Si": [[5.19, 11.14, 9.11], [0.87, 9.63, 2.23], [9.88, 4.31, 4.77], [2.39, 2.79, 10.73], [5.65, 4.58, 7.15], [1.13, 0.62, 4.06], [9.13, 7.32, 5.36], [4.19, 4.47, 4.44], [3.32, 7.05, 0.09], [1.35, 3.32, 4.89], [10.33, 5.75, 8.68], [9.85, 4.05, 1.67], [0.69, 5.48, 0.11], [0.72, 8.06, 7.66], [6.93, 4.45, 1.04], [7.68, 6.9, 7.97], [6.69, 8.58, 4.3], [5.29, 6.56, 2.55], [9.35, 1.45, 6.0]], "Zr": [[2.66, 10.25, 10.64], [0.89, 3.1, 8.08], [4.24, 8.79, 6.55], [10.63, 11.08, 8.68]]}}, "density": {"method": "The volume that VASP's r²SCAN+rVV10 gave after the learned potential's quench.", "known_error": "It was 4% from the measured density (root mean square) in 45 oxide glasses and dense films.", "g_per_cm3": 3.14}, "thermal_conductivity": {"method": "Calculated by the harmonic theory of Allen and Feldman, in r²SCAN+rVV10 without spin, by our plane-wave PAW DFT code. That relaxed the cell's atoms again at its volume, to 0.003 eV/Å, and found its force constants by perturbation theory, at 500 eV and Γ. They were interpolated to 4×4×4 wavevectors, with the long-ranged forces of the Born charges. A mode's diffusivity sums its couplings to the others by the heat flux, and we gave that sum's delta function a Gaussian's standard deviation of 1.3 meV, which is four spacings of the lower half of the modes. The modes have Bose–Einstein statistics, and the structure is frozen at every temperature. Anharmonicity, the long free paths of sound waves, any electrons' heat and a film's interfaces are left out.", "known_error": "It usually reads low, and it failed its check on films. For about 55 bulk oxide glasses at room temperature, it gave a median 0.8 of the measured value, and 0.65 to 1.1 for eight in ten. About a quarter of those were measured as diffusivities, which we multiplied by our own heat capacities. For 19 oxide and nitride films the median was 0.8 too, but that range was 0.5 to 1.6, and it predicted the changes between one laboratory's films no better than assuming none. In–Zn and In–Ga–Zn oxides read 0.45 to 0.75, and no oxide of Hf or Zr could be checked. Other temperatures are nearly unchecked, and the cold values can be much lower still, as Si₃N₄'s was at 100 K.", "cautions": ["Some of these results are doubtful; see the notes after them."], "at_300_k_w_per_m_k": 0.738, "along_x_y_and_z_at_300_k_w_per_m_k": [0.78, 0.709, 0.723], "by_temperature_w_per_m_k": {"100 K": 0.422, "150 K": 0.554, "200 K": 0.638, "250 K": 0.695, "300 K": 0.738, "400 K": 0.796, "500 K": 0.832, "600 K": 0.856}, "notes_on_the_results": {"cautions": ["In this cell, some interpolated modes away from Γ are imaginary, and are left out."]}}, "dielectric_response": {"method": "Perturbation theory in r²SCAN+rVV10 by our DFT code, on a shifted 2×2×2 mesh, with the ions' part from the harmonic modes at Γ. One soft mode can dominate that part in a cell.", "known_error": "These weren't themselves checked against measurements. In 356 oxide cells both constants were a median 2% above those of a method in VASP, whose static constant erred by about 25% against measured oxides. That one was 1.6 to 1.8 times too high for five of nine films with much La or Zr, and only 0.4 to 0.6 of the four highest measured constants, those of Nb₂O₅, SrTa₂O₆, LaLuO₃ and a bismuth borate.", "electronic_dielectric_constant": 2.59, "static_dielectric_constant": 6.04, "mean_born_charges_e": {"Ge": 3.32, "O": -1.75, "Si": 3.39, "Zr": 4.45}}, "run_times": ["r²SCAN+rVV10 relaxation, perturbation theory with a field and Allen–Feldman sums in our DFT code (99 atoms): 499 s on 16 vCPUs (AMD EPYC)."]}